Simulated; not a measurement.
{"formula": "Sr3Ni2O6", "space_group": "R-3c", "property": "lattice thermal conductivity", "of": {"temperature_K": 300}, "method": {"name": "the phonons' Boltzmann equation with three-phonon, four-phonon and isotope scattering but none by spins, and wave-like tunnelling between branches, on forces from r²SCAN+U", "program": "The DFT code, phono3py 4.13 and FourPhonon 1.3, with our own scripts for the force constants", "known_error": "In our test of r²SCAN near 300 K on 44 crystals that are bonded in three dimensions, it lay typically 13% above single crystals' measured values and 50% above polycrystals', and one in ten was off by a factor of 2. None of those was a metal or a magnet, or held hydrogen."}, "notes": ["The crystal is taken as perfectly ordered, and any mixing of its elements on one kind of site, as in a solid solution, would usually lower the conductivity, and greatly if their masses differ widely.", "The conductivity is a mean over directions, for the perfect lattice as it is at 0 K, whether or not that survives to this temperature.", "The force constants were fitted to the forces in 64 randomly displaced supercells, with Born charges found by perturbation theory with PBEsol+U, on the crystal as relaxed in that, with a U of 6.2 eV on Ni.", "The forces are those of the ferromagnetic state that was calculated, at 0 K. Heat that the spins carry is left out, and so is their scattering of phonons. That scattering would lower the lattice's part, above all where the spins are disordered. In our test at 300 K, MnF₂, MnO and MnTe, and NiO and Fe₂O₃ with a U, came out at 0.7 to 1.4 times their measured conductivities, but Cr₂O₃ at 3.4 times.", "The strongest bonds set the cubic forces' share, which says little of a loosely held atom.", "The carriers' medians are weighted by the heat that each mode carries, and that of the free path needn't be the product of the other two. These medians follow whichever modes still carry the heat, so more scattering can raise them.", "Branches are counted from the lowest at each wavevector.", "The phonons' mesh has 375 wavevectors, and a listed mode's share of the heat is that of all its equivalent wavevectors together. The modes nearest Γ also stand for the longer waves that the mesh misses, so their shares, and those of the lowest frequencies, depend on the mesh.", "Tunnelling between branches is in the conductivity, and is left out of the shares of the heat and of the medians.", "The grains' walls are taken to scatter every phonon. The values by axis within one grain have the bulk crystal's tunnelling.", "An element's sites are numbered in the order in which the structure lists them.", "The heat capacity and the diffusivity too are the vibrations' alone.", "Wavevectors q are in the reciprocal axes of the conventional cell.", "The remaining notes are on the crystal's structure and ground state.", "In our tests on oxides of divalent Mn or Ni, the gap in r²SCAN with a U was mostly too narrow, by up to 1.8 eV.", "r²SCAN+U can choose the wrong magnetic order, or give one to a crystal that really has none."], "caution": "The crystal's structure or ground state is in some doubt; see the notes after the results.", "values": {"conductivity_W_per_m_K": 5.0, "conductivity_by_axis_W_per_m_K": {"a": 4.7, "b": 4.7, "c": 5.5}, "isotopically_pure_conductivity_W_per_m_K": 5.0, "conductivity_in_100_nm_grains_W_per_m_K": 3.4, "conductivity_by_axis_within_one_100_nm_grain_W_per_m_K": {"a": 3.1, "b": 3.1, "c": 4.0}, "frequency_below_which_heat_is_carried_in_100_nm_grains_cm-1": {"50%": 80, "90%": 208}, "percent_of_heat_by_the_lowest_three_branches_in_100_nm_grains": 69, "lattice_thermal_diffusivity_mm2_per_s": 1.9, "isochoric_heat_capacity_MJ_per_m3_K": 2.65, "heat_carriers": {"median_free_path_nm": 36, "median_speed_km_per_s": 3.4, "median_lifetime_ps": 9.6, "percent_of_heat_capacity_that_carries_half_the_heat": 0.56}, "frequency_below_which_heat_is_carried_cm-1": {"50%": 61, "90%": 167}, "percent_of_heat_by_frequency_cm-1": {"0 to 50": 28, "50 to 100": 50, "100 to 150": 9, "150 to 200": 5, "200 to 250": 2, "250 to 300": 1, "over 300": 5}, "percent_of_heat_by_branch": {"1": 19, "2": 30, "3": 30, "4": 2, "5": 1, "6": 1, "7 to 66": 17}, "modes_that_carry_the_most_heat": [{"branch": 3, "at": "q = (1/5, 0, 0)", "equivalent_wavevectors": 6, "frequency_cm-1": 51, "speed_km_per_s": 6.1, "lifetime_ps": 26, "percent_of_heat": 9.8}, {"branch": 2, "at": "q = (1/5, 0, 0)", "equivalent_wavevectors": 6, "frequency_cm-1": 29, "speed_km_per_s": 3.5, "lifetime_ps": 42, "percent_of_heat": 5.3}, {"branch": 3, "at": "q = (0, 0, 1/5)", "equivalent_wavevectors": 2, "frequency_cm-1": 43, "speed_km_per_s": 6.7, "lifetime_ps": 38, "percent_of_heat": 4.4}, {"branch": 2, "at": "q = (1/5, 0, 1/5)", "equivalent_wavevectors": 6, "frequency_cm-1": 40, "speed_km_per_s": 3.8, "lifetime_ps": 31, "percent_of_heat": 3.7}, {"branch": 2, "at": "q = (0, 1/5, 1/5)", "equivalent_wavevectors": 6, "frequency_cm-1": 40, "speed_km_per_s": 3.8, "lifetime_ps": 30, "percent_of_heat": 3.4}, {"branch": 3, "at": "q = (0, 1/5, 1/5)", "equivalent_wavevectors": 6, "frequency_cm-1": 61, "speed_km_per_s": 5.7, "lifetime_ps": 13, "percent_of_heat": 3.4}, {"branch": 3, "at": "q = (1/5, 0, 1/5)", "equivalent_wavevectors": 6, "frequency_cm-1": 62, "speed_km_per_s": 5.8, "lifetime_ps": 12, "percent_of_heat": 3.1}, {"branch": 3, "at": "q = (1/5, 1/5, 1/5)", "equivalent_wavevectors": 12, "frequency_cm-1": 91, "speed_km_per_s": 5.2, "lifetime_ps": 5.7, "percent_of_heat": 2.0}], "heat_capacity_weighted_anharmonic_linewidth_percent_of_frequency": 2.5, "cubic_forces_at_classical_thermal_displacements_percent_of_harmonic": 15, "four_phonon_percent_of_heat_carrying_phonons_scattering": 4, "tunnelling_percent_of_conductivity": 8}, "structure": {"cell": {"a": 9.486, "c": 10.776}, "sites": [["Sr", "18e", 0.3661, 0, 0.25], ["Ni", "6a", 0, 0, 0.25], ["Ni", "6b", 0, 0, 0], ["O", "36f", 0.0251, 0.1691, 0.3917]], "relaxed_in": "r²SCAN+U (U = 2.4 eV on Ni)", "starting_structure": "a guess, made by putting other elements into another crystal's structure, and relaxing or resizing it with learned potentials"}, "ground_state": {"method": "r²SCAN+U", "program": "dft", "energy_above_hull_meV_per_atom": 0, "magnetic_order": "ferromagnetic", "kind_of_order_is_decided_in_this_method": false}, "notes_on_the_results": {"notes": ["The conductivity would be 4% higher without four-phonon scattering, and unchanged in the relaxation-time approximation.", "Our own correction for the longest sound waves, which phono3py's mesh samples poorly, gives 15% of the conductivity.", "Tunnelling isn't calculated again for the mean values without four-phonon scattering, with one isotope of each element and in grains, but is held at 0.40 W/(m K).", "By the fitted force constants, the lowest optical mode at Γ is 116 cm⁻¹, with 94% of its kinetic energy on Sr; and the lowest mode of the waves that double the cell, at q = (1/2, 0, 1/2), is 81 cm⁻¹, moving the atoms mostly perpendicular to c, with 67% of its kinetic energy on Sr, 20% on Ni (13% on Ni1) and 14% on O.", "A separate calculation of its harmonic spectrum, by frozen waves, found no imaginary mode at its own wavevectors.", "The remaining notes are on the crystal's structure and ground state.", "The magnetic order is undecided, since the lowest states are too close to rank with confidence.", "The gap depends on the order: in r²SCAN+U and on the same k-points, another state, with opposed spins and no net moment, has a gap that is 0.06 eV wider."]}, "run_times": {"this_property": ["Drawing of randomly displaced supercells: 3 s on 4 vCPUs (Intel Xeon).", "r²SCAN+U single point, 68 runs (spin-polarised): from 26 s (66 atoms, 2×2×2 k-mesh) to 2.8 min (110 atoms, 12 k-points) on 16 vCPUs (AMD EPYC), summing to 78 min.", "PBEsol+U single point, 2 runs (22 atoms, spin-polarised): 19 s (54 k-points) and 29 s (128 k-points) on 4 vCPUs (AMD EPYC).", "PBEsol+U relaxation (22 atoms, 54 k-points, spin-polarised, 6 steps): 14 s on 16 vCPUs (AMD EPYC).", "PBEsol+U single point with band energies, 3 runs (22 atoms, 128 k-points, spin-polarised): from 8 s (bands at 12 k-points) to 19 s (bands at 43 k-points) on 16 vCPUs (AMD EPYC), summing to 44 s.", "PBEsol+U DFPT permittivity and Born charges with their ground state (22 atoms, 54 k-points, 96-point k-mesh for the field's response in a reduced basis, spin-polarised): 2.9 min on 16 vCPUs (AMD EPYC).", "phono3py and FourPhonon, phonon Boltzmann transport with three-phonon scattering and randomly sampled four-phonon processes, after a fit of force constants to given forces (22 atoms, 375 three-phonon q-points): 4.7 min on 16 vCPUs (AMD EPYC).", "Together these used 23 vCPU-hours."]}}